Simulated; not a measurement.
{"formula": "Y2Si2O7", "space_group": "C2/m", "property": "point defect", "of": {"defect": "interstitial O"}, "method": {"name": "DD-RSH-CAM supercell at one k-point, with the atoms held where r²SCAN left them after a search in PBEsol, and corrected for its size, with a higher spin's energy counted from its closed shell's by a second code", "program": "VASP 6.6.1, with our DFT code for the band gap and the permittivities, our DFT code for the energy of a higher spin against its closed shell, and pydefect 0.10.1 for the correction", "known_error": "This sort of defect wasn't checked systematically, but donors' levels deeper than 0.1 eV were 0.4 eV from measured ones on average, and anion vacancies' 0.2 eV. None of those checks against measurement had a state whose energy was counted from its closed shell's by a second code, as one is here."}, "notes": ["Charges from +2 to −2 were calculated, in a supercell of 66 atoms whose images lie 9.5 Å apart. There, at one mean-value k-point, away from Γ, VASP relaxed 16 defect structures with PBEsol, and then, with r²SCAN, the best at each charge that the defect held. A relaxation stops, often at its first step in the second functional, once it is predicted to gain under 4 meV more in the first or 8 meV in the second, and that gain is counted. One that runs out of steps may have up to 50 meV left. The size correction (after Kumagai and Oba) uses a static permittivity of 8.1 to 9.4 by axis.", "In our tests on nine oxides of Zn, Cd or main-group metals, DD-RSH-CAM's gap was always wider than the measured one, by 0.7 eV on average. So this gap may be too wide, and levels may lie nearer one edge or both than is given.", "The remaining notes are on the crystal's structure and ground state.", "The gap in r²SCAN is typically 20 to 30% too narrow, by our tests."], "caution": "Some of these results are doubtful; see the notes after them.", "structure": {"cell": {"a": 6.884, "b": 8.992, "c": 4.732, "beta": 101.8}, "sites": [["Y", "4g", 0, 0.3065, 0], ["Si", "4i", 0.2179, 0, 0.4128], ["O", "2c", 0, 0, 0.5], ["O", "4i", 0.3798, 0, 0.7144], ["O", "8j", 0.2357, 0.1489, 0.2224]], "relaxed_in": "r²SCAN", "starting_structure": "a measured one from the Crystallography Open Database"}, "values": {"host_band_gap_eV": 8.63, "stable_charges": [2, 0, -2], "transition_levels": [{"charges": "+2/0", "above_valence_band_eV": 3.0, "below_conduction_band_eV": 5.64}, {"charges": "0/-2", "above_valence_band_eV": 4.38, "below_conduction_band_eV": 4.25}]}, "ground_state": {"method": "r²SCAN", "program": "our DFT code", "energy_above_hull_meV_per_atom": 0, "magnetic_order": "none"}, "notes_on_the_results": {"notes": ["VASP then ran DD-RSH-CAM on five of the defect's structures and on the perfect cell, with the atoms held. Those are the states that were stable in r²SCAN or might become so, and the hybrid hasn't tested any other charge. The valence-band top is the perfect cell's highest level, moved by r²SCAN's step from its k-point to the true top, and the gap of 8.6 eV is DD-RSH-CAM's by our DFT code. DD-RSH-CAM's share of exact exchange falls from 100% at short range to 33% at long range, which is the inverse of the crystal's electronic permittivity, and is half way between at 0.3 Å.", "As the Fermi level rises through the gap, the defect's charge goes from +2 to 0, then −2. (+2/0) lies 3.00 eV above the valence-band top and 5.64 eV below the conduction-band bottom. It takes more than one electron at once (negative U), and there the charge +1 lies 0.38 eV higher. (0/−2) lies 4.38 eV above the valence-band top and 4.25 eV below the conduction-band bottom. It takes more than one electron at once (negative U), and there the charge −1 lies 0.17 eV higher.", "At a charge of −2, it has 2 Si at 1.78 to 1.81 Å and 1 Y at 2.60 Å, and one O atom has moved 1.1 Å away from it. At a charge of 0, it has 1 O at 1.51 Å. At a charge of +2, with two unpaired electrons and 96% of the atoms' spin on two O, it has 1 O at 1.22 Å, and 2 Si atoms have moved 1.1 Å away from it.", "Where a closed shell's last filled and first empty orbitals lay close in energy and were at least partly localised, our DFT code relaxed it in r²SCAN both without spin and as a triplet. For the charge of +2, where they lay 0.70 eV apart, the triplet was then relaxed in VASP too, and there it lies 1.19 eV lower than the closed shell, and so takes its place. Our DFT code then ran DD-RSH-CAM on both spins, each held at its own structure in r²SCAN. The higher spin's energy is VASP's for the closed shell plus our DFT code's difference, and its atoms' spins are our DFT code's, by Hirshfeld's partition. In DD-RSH-CAM the triplet at +2 is 2.23 eV lower than the closed shell, and takes its place. No state with opposed spins and no net moment was sought.", "At a charge of +2, DD-RSH-CAM leaves a force of 3.5 eV/Å, net of any in the perfect cell, on an atom, so that state might gain up to some tenths of an eV by relaxing.", "Each charge's spin was chosen in PBEsol, unless a triplet was run as above, and at a k-point that splits degenerate levels, so a higher one may be the true one. Only its likeliest places were calculated, so a lower one may have been missed. Only the nearest neighbours are listed, so longer bonds may be left out."]}, "run_times": {"this_property": ["Our DFT code, r²SCAN DFPT permittivity and Born charges with their ground state (11 atoms, 75 k-points, 75-point k-mesh for the density and further k-points of its own for the field's response): 7 s on 16 vCPUs (AMD EPYC).", "Our DFT code, RPA@r²SCAN dielectric matrix at one q-point with its ground state (11 atoms, 3 k-points, 1,287 empty bands, 150 eV screening cutoff): 9 s on 16 vCPUs (AMD EPYC).", "Our DFT code, DD-RSH-CAM single point (11 atoms, 36 k-points): 20 s on 16 vCPUs (AMD EPYC).", "Our DFT code, DD-RSH-CAM's screened stand-in single point with band energies (11 atoms, 36 k-points, bands at 2 k-points): 28 s on 16 vCPUs (AMD EPYC).", "Our DFT code, r²SCAN single point (11 atoms, 75 k-points): 4 s on 4 vCPUs (AMD EPYC).", "Our DFT code, HSE06 single point with band energies (11 atoms, 36 k-points, bands at 2 k-points): 18 s on 16 vCPUs (AMD EPYC).", "Our DFT code, r²SCAN single point with band energies (11 atoms, 150 k-points, bands at 4 k-points): 4 s on 4 vCPUs (AMD EPYC).", "Our DFT code, r²SCAN DFPT Γ-point phonons, permittivity and Born charges with their ground state (11 atoms, 75 k-points, 75-point k-mesh for the density and further k-points of its own for the field's response): 20 s on 16 vCPUs (AMD EPYC).", "pydefect, finite-size charge corrections, 22 runs: 2 to 4 s each on 4 vCPUs, summing to 55 s.", "Our DFT code, r²SCAN relaxation of a supercell's atoms, to compare its spins, 2 runs (67 atoms, 1 k-point): 47 s (3 steps) and 4.0 min (spin-polarised, 9 steps) on 4 vCPUs (Intel Xeon).", "Our DFT code, DD-RSH-CAM single point of a supercell, to compare its spins, 2 runs (67 atoms, 1 k-point): 2.4 min and 3.4 min (spin-polarised) on 4 vCPUs (Intel Xeon).", "Its runs, timed or not, include those on the perfect crystal, and the semilocal search for the defect's structures."]}}